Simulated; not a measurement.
{"formula": "DyErO2S", "space_group": "P3m1", "property": "refractive index and optical absorption", "method": {"name": "r²SCAN by independent particles, moved to HSE06's gap, without excitons, local fields, phonons or spin–orbit coupling", "program": "our DFT code", "known_error": "We have no test with 4f electrons held in the core, and in our tests on 54 other crystals with direct gaps over 1.2 eV, it missed the refractive index measured below the gap by 3% on average."}, "notes": ["The 4f electrons of Dy and Er are held in the core, so every transition from or to them is missing, and the real crystal can absorb light below these onsets.", "The remaining notes are on the crystal's structure and ground state.", "Dy and Er are calculated as trivalent, with their 4f electrons held in the core, so those moments and levels are left out. Their PAW files are pslibrary's, regenerated with an added f projector that was set by agreement with VASP.", "The gap in r²SCAN is usually too narrow, but the 4f levels that are left out, above all Pr's and Tb's, can really lie inside a wide gap, and make the real one narrower still."], "values": {"refractive_index_at_long_wavelengths": 2.16, "electronic_permittivity": 4.66, "refractive_index_at_589_nm": 2.21, "birefringence_at_long_wavelengths": 0.001, "birefringence_at_589_nm": 0.0, "abbe_number": 31, "onset_of_direct_absorption_at_1_per_μm_eV": 4.79, "onset_above_band_gap_eV": 0.67, "onset_of_direct_absorption_at_10_per_μm_eV": 5.56, "direct_absorption_at_589_nm_per_μm": 0, "efficiency_of_an_ideal_solar_cell_0.5_μm_thick_by_direct_absorption_percent": 0.0}, "structure": {"cell": {"a": 3.763, "c": 6.553}, "sites": [["Dy", "1a", 0, 0, 0], ["Er", "1b", "1/3", "2/3", 0.4333], ["O", "1a", 0, 0, 0.3481], ["O", "1b", "1/3", "2/3", 0.0903], ["S", "1c", "2/3", "1/3", 0.715]], "relaxed_in": "r²SCAN", "starting_structure": "a calculated one from the Open Quantum Materials Database"}, "ground_state": {"method": "r²SCAN", "program": "our DFT code", "energy_above_hull_meV_per_atom": 1, "magnetic_order_without_4f_moments": "none"}, "notes_on_the_results": {"notes": ["Every transition is moved up by 0.63 eV, which makes the least direct gap 4.32 eV, as in HSE06. The band gap in HSE06 is 4.12 eV, and without phonons nothing is absorbed between the two.", "The transition across r²SCAN's least direct gap, at Γ, is weak: its Kane energy 2|p|²/m is 0.03 eV, as a mean over polarisations (0.04 across c and 0.00 along c). That is summed over the 2 transitions within about 0.03 eV of the lowest. The first transition at that point whose mean Kane energy is 1 eV or more lies 1.36 eV higher.", "Direct absorption that is under 1 per μm, but can still matter in a thick piece, begins at the least direct gap of 4.32 eV.", "Some polarisation reaches 1 per μm at 4.68 eV, and at 4.91 eV all of them do, a spread of 0.23 eV. By axis, it is first reached at 4.91 eV across c and 4.68 eV along c.", "Up to 11 eV, the mean ε₂, smoothed by 0.1 eV, has a peak of 11 at 8.4 eV.", "The onsets share the error of HSE06's gap. In our tests on crystals other than halides to which it gave 4 to 6 eV, HSE06 missed 14 measured band gaps by 0.4 eV on average, nearly always too narrow, and 28 edges of absorption by as much, either way."]}, "run_times": {"this_property": ["Our DFT code, HSE06 single point with band energies (5 atoms, 75 k-points, bands at 3 k-points): 22 s on 16 vCPUs (Intel Xeon).", "Our DFT code, r²SCAN single point with independent-particle optics (5 atoms, 243 k-points, 48 bands, k·p interpolation between the k-points): 10 s on 4 vCPUs (AMD EPYC).", "Our DFT code, r²SCAN single point with independent-particle optics (5 atoms, 243 k-points, 1 k-point for the optics, 20 empty bands): 4 s on 4 vCPUs (AMD EPYC).", "Together these used 6.8 vCPU-minutes."]}}